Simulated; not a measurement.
{"formula": "YMg3Cu", "space_group": "I4mm", "property": "optical response and colour of a metal", "method": {"name": "r²SCAN", "program": "dft", "known_error": "In our tests on 21 metals, its reflectance near 633 nm missed the measured one by 4 percentage points in the median, but by 19 to 28 in copper, TiN and AuAl₂, and in an earlier test by 38 in VN."}, "notes": ["The spectrum is that of independent particles, without local fields or spin–orbit coupling. The free electrons' damping isn't calculated, but taken as 0.1 eV. The transitions between bands are smeared by 0.1 eV, and their lifetimes, which would smooth peaks and dips, are left out.", "A reflectance is a flat surface's at normal incidence, and the colour is that of its mirror reflection in daylight. They and ε are means over polarisations. The film is free-standing and has that mean ε, and the sunlight is AM1.5G. The sphere is far smaller than the wavelength, and a value for a range is a mean over photon energy. The dip is the lowest clear local minimum from 390 to 750 nm, and its place is only rough.", "r²SCAN puts the filled d bands of Cu too high, so any transitions from them begin too low, in a true metal by some tenths of an eV.", "The lowest plasmon is taken as the first energy at which ε₁ rises through zero with an ε₂ under 2, or under 5 if that zero is sharp. The strongest peak of energy loss can lie far higher. Over 8 eV ε₁ often grazes zero, so the plasmon can be many eV wide, and another zero could have counted. Its energy hasn't been tested against measurement."], "caution": "The crystal's structure or ground state is in some doubt; see the notes after the results.", "structure": {"cell": {"a": 4.13, "c": 13.248}, "sites": [["Y", "2a", 0, 0, 0], ["Mg", "2a", 0, 0, 0.3752], ["Mg", "4b", 0, 0.5, 0.2065], ["Cu", "2a", 0, 0, 0.5709]], "relaxed_in": "r²SCAN", "starting_structure": "a calculated one from the Alexandria database"}, "values": {"unscreened_plasma_energy_of_free_electrons_eV": 5.4, "least_unscreened_plasma_energy_over_polarisations_eV": 4.06, "polarisation_of_plasmon_and_onset": "across c", "lowest_plasmon_eV": 11.35, "interband_onset_eV": null, "reflectance_percent": {"450 nm": 64, "550 nm": 57, "633 nm": 59, "650 nm": 59}, "permittivity_at_633_nm": {"ε1": -6.1, "ε2": 15}, "dip_in_reflectance": {"wavelength_nm": 550, "reflectance_percent": 57}, "interband_ε2": {"0.5 eV": 80, "0.75 eV": 33, "1 eV": 30, "1.25 eV": 16, "1.5 eV": 12, "2 eV": 15, "3 eV": 10, "5 eV": 2.8}, "plasmonic_quality_−ε1/ε2_at_633_nm": 0.4, "colour_CIELAB": {"L*": 81, "a*": 2, "b*": -4, "C*": 5}, "sunlight_absorbed_by_an_opaque_piece_percent": 31, "daylight_through_a_10_nm_film_percent": 28, "width_of_hyperbolic_range_eV": 0.0, "absorption_of_a_small_sphere_in_water_um2_per_um3": {"400 to 700 nm": 18, "700 to 1350 nm": 5.8}, "mean_interband_ε2_from_800_to_2500_nm": 29}, "ground_state": {"method": "r²SCAN", "program": "dft", "energy_above_hull_meV_per_atom": 101, "magnetic_order": "none"}, "notes_on_the_results": {"notes": ["The free electrons' plasma energy is 5.40 eV (6.0 across c and 4.1 along c). The plasmon is given for light polarised across c, where the crystal conducts best. With the transitions between bands, the lowest plasmon lies at 11.35 eV, where that polarisation's ε₁ rises through zero and ε₂, with the free electrons' part, is 0.28.", "Up to 8 eV, the mean ε₂ of the transitions between bands has a local peak of 16 at 2.4 eV. For light polarised across c, the ε₂ of the transitions between bands is already over 1 at 0.3 eV, the lowest energy that is looked at, so no onset is given. A clear window, in which it stays under 1 just above the plasmon, is looked for only where the plasmon lies under 5 eV.", "At 633 nm, by axis, ε is −9.0 + 15i across c and −0.42 + 15i along c. Depending on the polarisation, it reflects 63% across c and 50% along c, a contrast of 14 points by the unrounded values.", "The absorption of a small sphere of it in water has no strong, clear peak between 0.5 and 5 eV, but rises to 188 μm² per μm³ by 5 eV. The sphere's plasmon needs ε₁ near −3.5 and a small ε₂.", "From 2.01 eV to 2.37 eV, ε₁ is negative for one polarisation and positive for another. But to count as hyperbolic it has to be larger in size than ε₂ in both, and no such range is 0.05 eV wide. Within that stretch it comes nearest at 2.19 eV, where ε is −7.4 + 13i across c and 1.6 + 18i along c.", "The remaining notes are on the crystal's structure and ground state.", "Another structure of this formula, one from Alexandria in space group Cmmm, lies 79 meV per atom below the crystal."]}, "run_times": {"this_property": ["r²SCAN single point with independent-particle optics (5 atoms, 512 k-points, 70 bands, k·p interpolation between the k-points): 40 s on 4 vCPUs (Intel Xeon)."]}}